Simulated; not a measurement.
{"formula": "Al4CO4", "space_group": "Cmc2_1", "property": "surface energy and band edges", "of": {"face": "(0 0 1)", "terminations": ["O, with 2 Al at 0.49 Å beneath it as cut", "2 O, with Al at 0.31 Å beneath it as cut"]}, "method": {"name": "r²SCAN on a slab", "program": "dft"}, "notes": ["The cut breaks 12.2 Al–O (1.81 Å) bonds per nm², for the two new faces together.", "The slab's two sides differ, so its energy and stress are their means, and any pair of numbers is in the order of the terminations.", "The slab is bare and stoichiometric. A learned potential (PET-OMat) chose its cut.", "The remaining notes are on the crystal's structure and ground state.", "The gap in r²SCAN is typically 20 to 30% too narrow, by our tests."], "caution": "Some of these results are doubtful; see the notes after them.", "values": {"mean_surface_energy_J_per_m2": null, "ionisation_energy_eV": null, "electron_affinity_eV": null}, "structure": {"cell": {"a": 5.737, "b": 8.538, "c": 9.095}, "sites": [["Al", "4a", 0, 0.0619, 0], ["Al", "4a", 0, 0.3986, 0.0804], ["Al", "8b", 0.2288, 0.3359, 0.7904], ["C", "4a", 0, 0.1952, 0.1747], ["O", "4a", 0, 0.1952, 0.8448], ["O", "4a", 0, 0.4419, 0.7008], ["O", "8b", 0.2449, 0.0652, 0.4661]], "relaxed_in": "r²SCAN", "starting_structure": "a measured one from the Crystallography Open Database", "slab": {"atoms": 54, "thickness_A": 27.3, "surface_cell": {"a": 5.14, "b": 5.14, "gamma": 112.2}}}, "ground_state": {"method": "r²SCAN", "program": "dft", "energy_above_hull_meV_per_atom": 0, "magnetic_order": "none"}, "notes_on_the_results": {"notes": ["As cut, the slab has an electric field inside, from a polar cut or from charge that passes between its sides, and it wasn't relaxed. Another termination of this face needn't have one. Such a field tilts a slab's levels, and makes its energy depend on its thickness. So its figures are unreliable, and none is given as a value."], "on_the_method": {"known_error": "None applies, since it gives no value."}}, "run_times": {"this_property": ["The learned potential PET-OMat, screening and relaxations of candidate slabs, 4 runs (at most 128 atoms): from 1.7 min (1 face) to 5.7 min (14 faces) on 16 vCPUs, summing to 14 min.", "r²SCAN relaxation in a fixed cell, 4 runs (cell with vacuum): from 2.4 min (54 atoms, 6 k-points, 4 steps) to 11 min (90 atoms, 15 k-points, 5 steps) on 16 vCPUs (Intel Xeon), summing to 25 min.", "r²SCAN single point, 13 runs: from 28 s (54 atoms, 24 k-points, cell with vacuum) to 19 min (90 atoms, 60 k-points, cell with vacuum) on 16 vCPUs, summing to 45 min.", "r²SCAN single point, 5 runs: from 8 s (18 atoms, 48 k-points) to 61 s (54 atoms, 6 k-points, cell with vacuum) on 4 vCPUs (Intel Xeon), summing to 2.2 min.", "r²SCAN single point with band energies, 2 runs (90 atoms, bands at 18 k-points, cell with vacuum): 5.0 min (24 k-points) and 6.1 min (12 k-points) on 16 vCPUs (Intel Xeon).", "r²SCAN single point with band energies (18 atoms, 32 k-points, bands at 1 k-point): 9 s on 4 vCPUs (Intel Xeon).", "HSE06 single point with band energies (18 atoms, 32 k-points, bands at 2 k-points): 31 s on 16 vCPUs (Intel Xeon).", "HSE06 single point, 2 runs (54 atoms, cell with vacuum): 6.2 min (6 k-points) and 22 min (8 k-points) on 16 vCPUs.", "Together these used 33 vCPU-hours.", "These runs were for 5 cuts of its faces together."]}}